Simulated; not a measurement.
{"material": "amorphous SiO₂/largely crystalline HfO₂ with an oxide layer of 50% Ac and 50% Zr", "family": "dipole layers between amorphous silica and largely crystalline hafnia", "design": {"dopant": "Zr", "codopant": "Ac", "share": 50}, "added_cations_1e14_per_cm2": {"Ac": 3.63, "Zr": 3.63}, "method": "Learned potentials made this structure. NEP89 quenched the two films, and PET-MAD relaxed them, and then, with every mass set to 25 u, melted the middle of the stack at 5000 K, held it at 3200 K for 4.5 ps, cooled it to 1400 K in 9 ps and then to 100 K, and relaxed it. r²SCAN at 500 eV (PAW, Γ point, dipole correction) then relaxed it for up to 12 steps, towards 0.12 eV/Å. Atoms tagged 0 stayed where the potentials put them, and those tagged 2 moved as one body. The undoped stacks' and crystalline oxides' values were calculated beforehand in the DFT code, with the same PAW files. A threshold shift is the vacuum step of a blank, which is the same stack with a layer of HfO₂, less this stack's.", "check_against_measurements": "This method missed its check: for six elements, differences between mean shifts were 0.32 V off, where 0.25 was allowed and predicting no change gives 0.44. That supports a large change's direction, and not its size. The other quantities are unchecked. No measured shift was compared for Ac. No measured shift was compared for Zr.", "limits": "There is no silicon channel, gate metal or fixed charge, and the layer was put at the interface by hand. The potentials have no explicit long-range electrostatics. PET-MAD's energies favour large dipoles more than r²SCAN's do, so it probably exaggerates differences between layers. The slab's free faces can set its gap. The melt's height is fixed by an assumed volume for each oxide, which the added thickness mostly repeats.", "note": "This is one small glass. Its step scatters from glass to glass by 0.6 to 1.2 V, depending on the layer, so only the mean of many is a prediction. A state's shares are as the DFT code divides it among the atoms, and another division would give other shares.", "zero_of_the_shifts": "The blank only adds HfO₂ to HfO₂, which should shift nothing, yet its vacuum step lies 0.26 ± 0.05 V from that of the stack with no layer, for an unknown cause. So the zero of these shifts is unsure by about that much, and those from the blank were mostly more negative than the measured ones.", "threshold_shift_of_all_cells_V": {"mean": -0.488, "standard_error": 0.071, "cells": 126, "mean_from_the_stack_with_no_layer": -0.225}, "r2SCAN": {"vacuum_step_hafnia_less_silica_eV": -1.83, "slab_gap_eV": 3.319, "highest_filled_state_shares": {"Si": 0.04, "O": 0.95, "Hf": 0.0, "Ac": 0.01, "Zr": 0.0}, "lowest_empty_state_shares": {"Si": 0.0, "O": 0.39, "Hf": 0.61, "Ac": 0.0, "Zr": 0.0}, "threshold_shift_V": 0.225, "largest_force_left_eV_per_angstrom": 0.096, "dopants": {"Ac": {"effective_coordination_number": 6.35, "oxygen_bond_angstrom": 2.566, "share_of_its_oxygens_on_Si": 0.64, "share_of_its_oxygens_on_Hf": 0.27}, "Zr": {"effective_coordination_number": 4.71, "oxygen_bond_angstrom": 2.061, "share_of_its_oxygens_on_Si": 0.44, "share_of_its_oxygens_on_Hf": 0.44}}, "Si_O_Si_bridges": 41, "oxygens_on_one_Si": 14, "O_O_bonds": 0}, "structure_from_the_learned_potentials": {"cell_angstrom": [10.5, 10.5, 30.0], "elements": "Si Si O O Si O O Si O Si Si Si O O O O Si Si O O O O Si O O O O O Si O Si O O O O O Si O Si O Si O O O O O O O O O Si O Si Si Si Si O Si O O O O O Si Si O O O O O O Si O Hf O Hf O O O O O O O O O Hf O Hf Hf O O O O O O Hf Hf O Hf Hf O O O O O O Hf Hf O Hf Hf Hf O O Hf O Hf O O Hf O Hf O O Hf Hf O Hf O O O O O O Hf O O O O Hf O Hf O O Ac O Ac O Zr Zr O O O Ac Ac O O O O Zr O O O O Zr O", "tags": "0110000100011010001011010101101001010110101110000001011100011110110101012221211111212112122112121111211222211121222122222222121122211122112211111111111111111111111111", "positions_angstrom": [[4.136, 7.156, 6.598], [8.462, 10.41, 13.032], [7.45, 3.175, 11.262], [8.192, 3.64, 8.916], [0.783, 10.255, 6.25], [3.46, 0.611, 9.282], [5.888, 6.121, 8.817], [2.824, 6.385, 10.905], [10.328, 5.417, 8.195], [1.398, 2.364, 6.744], [1.23, 7.497, 6.169], [7.278, 7.612, 13.34], [9.058, 9.695, 11.675], [1.045, 3.868, 6.32], [2.436, 2.753, 10.191], [9.166, 0.664, 9.115], [3.33, 0.616, 7.675], [4.938, 7.411, 9.214], [5.774, 7.525, 12.878], [4.761, 0.127, 7.136], [6.129, 3.338, 13.632], [7.605, 6.921, 14.747], [5.347, 4.935, 7.795], [3.066, 0.736, 11.969], [4.253, 4.158, 8.704], [7.583, 9.224, 13.782], [7.31, 9.97, 7.351], [1.518, 6.424, 9.978], [9.484, 8.123, 11.493], [4.71, 5.647, 6.479], [8.778, 3.596, 10.469], [0.608, 2.029, 8.125], [0.932, 1.259, 5.615], [1.07, 0.509, 10.266], [3.703, 7.352, 8.157], [3.452, 4.928, 11.053], [5.804, 9.42, 7.42], [4.777, 2.775, 11.181], [9.918, 4.154, 13.079], [8.168, 1.87, 6.97], [0.004, 1.434, 9.501], [9.794, 10.191, 6.846], [9.551, 0.408, 14.094], [7.326, 1.029, 12.701], [2.51, 6.767, 12.416], [0.265, 6.257, 5.726], [1.03, 7.616, 7.799], [5.348, 8.243, 6.351], [2.071, 10.156, 7.268], [5.714, 8.797, 8.923], [7.937, 3.423, 7.343], [10.016, 2.565, 10.505], [8.584, 0.428, 7.593], [2.55, 1.148, 10.511], [3.86, 3.597, 10.199], [1.52, 7.567, 13.384], [6.418, 3.913, 7.166], [10.377, 4.962, 6.633], [2.784, 7.264, 5.741], [4.09, 7.428, 10.593], [0.241, 7.951, 12.509], [9.514, 4.672, 11.533], [4.825, 0.782, 14.496], [0.256, 6.779, 8.964], [7.308, 2.675, 12.79], [8.257, 7.262, 12.084], [2.973, 2.084, 7.045], [9.752, 7.628, 9.939], [0.846, 8.879, 5.399], [2.436, 8.762, 14.004], [8.918, 4.305, 6.388], [4.969, 0.029, 15.922], [3.466, 0.356, 24.537], [10.086, 7.354, 23.073], [5.952, 2.104, 22.773], [8.846, 5.614, 20.515], [5.95, 5.603, 22.781], [4.536, 7.4, 20.969], [7.455, 4.112, 20.417], [4.551, 3.816, 20.996], [6.742, 4.015, 17.59], [6.348, 0.029, 16.847], [0.701, 9.102, 22.781], [9.573, 8.983, 18.711], [0.698, 5.604, 22.787], [0.647, 7.468, 18.601], [2.081, 7.147, 20.146], [2.173, 2.105, 24.165], [5.435, 0.368, 18.775], [8.714, 3.853, 24.542], [8.675, 2.109, 22.578], [6.569, 7.291, 17.396], [9.439, 0.32, 20.708], [3.428, 2.111, 22.581], [4.655, 8.98, 15.532], [10.086, 3.854, 23.07], [3.072, 2.03, 20.476], [9.892, 3.558, 16.145], [0.622, 3.709, 18.928], [8.491, 2.256, 20.484], [5.951, 9.103, 22.778], [1.655, 4.184, 17.262], [9.918, 3.818, 20.958], [3.426, 9.102, 22.585], [3.464, 3.853, 24.54], [8.672, 5.603, 22.585], [2.172, 5.602, 24.17], [2.995, 9.13, 20.39], [1.77, 1.908, 18.718], [8.519, 8.936, 20.444], [2.172, 9.102, 24.169], [0.32, 0.373, 18.783], [8.714, 0.356, 24.532], [8.713, 7.354, 24.544], [7.421, 9.102, 24.166], [9.882, 7.41, 20.93], [10.089, 0.354, 23.065], [6.273, 3.852, 24.591], [3.423, 5.603, 22.584], [7.423, 2.105, 24.162], [3.463, 7.353, 24.538], [4.839, 0.354, 23.067], [6.276, 0.356, 24.591], [1.023, 3.852, 24.597], [3.404, 5.624, 20.513], [7.421, 5.602, 24.168], [4.831, 5.61, 19.065], [5.858, 3.722, 19.227], [1.026, 0.355, 24.592], [1.023, 7.356, 24.601], [6.273, 7.354, 24.594], [0.747, 3.289, 13.474], [4.474, 0.391, 20.732], [1.902, 0.376, 20.726], [4.835, 3.853, 23.066], [8.675, 9.1, 22.583], [10.231, 5.554, 19.011], [6.829, 9.449, 19.483], [0.701, 2.106, 22.778], [4.836, 7.352, 23.067], [4.348, 2.324, 18.831], [5.774, 7.527, 19.141], [4.233, 6.132, 15.286], [9.716, 2.236, 18.938], [3.656, 2.817, 13.417], [3.972, 0.593, 17.095], [8.174, 8.668, 16.413], [8.735, 3.064, 13.537], [3.008, 2.529, 16.921], [10.482, 1.904, 15.191], [4.363, 9.025, 18.867], [1.612, 9.286, 18.804], [9.84, 5.394, 14.108], [6.28, 4.981, 15.577], [4.492, 9.472, 12.863], [9.922, 6.964, 16.848], [4.261, 3.41, 15.8], [1.982, 1.856, 15.351], [2.112, 3.99, 20.251], [0.258, 5.408, 15.916], [6.791, 1.744, 19.556], [2.048, 6.969, 17.322], [1.447, 6.672, 14.736], [7.444, 7.061, 20.223], [3.164, 7.556, 15.761], [10.4, 0.594, 16.873]]}, "structure_after_r2SCAN": {"cell_angstrom": [10.5, 10.5, 30.0], "elements": "Si Si O O Si O O Si O Si Si Si O O O O Si Si O O O O Si O O O O O Si O Si O O O O O Si O Si O Si O O O O O O O O O Si O Si Si Si Si O Si O O O O O Si Si O O O O O O Si O Hf O Hf O O O O O O O O O Hf O Hf Hf O O O O O O Hf Hf O Hf Hf O O O O O O Hf Hf O Hf Hf Hf O O Hf O Hf O O Hf O Hf O O Hf Hf O Hf O O O O O O Hf O O O O Hf O Hf O O Ac O Ac O Zr Zr O O O Ac Ac O O O O Zr O O O O Zr O", "tags": "0110000100011010001011010101101001010110101110000001011100011110110101012221211111212112122112121111211222211121222122222222121122211122112211111111111111111111111111", "positions_angstrom": [[4.136, 7.156, 6.598], [8.107, 10.385, 12.858], [7.362, 3.282, 11.223], [8.192, 3.64, 8.916], [0.783, 10.255, 6.25], [3.46, 0.611, 9.282], [5.888, 6.121, 8.817], [2.793, 6.433, 10.922], [10.328, 5.417, 8.195], [1.398, 2.364, 6.744], [1.23, 7.497, 6.169], [7.054, 7.522, 13.171], [8.869, 9.691, 11.575], [1.045, 3.868, 6.32], [2.41, 2.756, 10.222], [9.166, 0.664, 9.115], [3.33, 0.616, 7.675], [4.938, 7.411, 9.214], [5.543, 7.116, 12.974], [4.761, 0.127, 7.136], [5.971, 3.41, 13.573], [7.611, 7.038, 14.582], [5.347, 4.935, 7.795], [3.033, 0.661, 11.919], [4.253, 4.158, 8.704], [7.039, 9.214, 13.376], [7.31, 9.97, 7.351], [1.49, 6.447, 9.993], [9.281, 8.113, 11.381], [4.71, 5.647, 6.479], [8.727, 3.616, 10.467], [0.608, 2.029, 8.125], [0.932, 1.259, 5.615], [1.043, 0.52, 10.251], [3.703, 7.352, 8.157], [3.368, 4.956, 11.08], [5.804, 9.42, 7.42], [4.768, 2.793, 11.12], [9.759, 4.126, 13.059], [8.168, 1.87, 6.97], [-0.018, 1.46, 9.504], [9.794, 10.191, 6.846], [9.072, 0.25, 14.095], [7.098, 1.091, 12.501], [2.44, 7.042, 12.363], [0.265, 6.257, 5.726], [1.03, 7.616, 7.799], [5.348, 8.243, 6.351], [2.071, 10.156, 7.268], [5.714, 8.797, 8.923], [7.937, 3.423, 7.343], [9.965, 2.578, 10.513], [8.584, 0.428, 7.593], [2.532, 1.136, 10.488], [3.826, 3.632, 10.196], [1.285, 7.642, 13.341], [6.418, 3.913, 7.166], [10.377, 4.962, 6.633], [2.784, 7.264, 5.741], [4.085, 7.429, 10.584], [-0.012, 7.879, 12.445], [9.43, 4.7, 11.527], [4.637, 0.777, 14.317], [0.256, 6.779, 8.964], [7.115, 2.72, 12.717], [7.986, 7.268, 11.851], [2.973, 2.084, 7.045], [9.686, 7.627, 9.858], [0.846, 8.879, 5.399], [2.051, 8.879, 14.045], [8.918, 4.305, 6.388], [4.672, 0.06, 15.744], [2.894, 0.353, 24.24], [9.514, 7.35, 22.776], [5.38, 2.101, 22.476], [8.321, 5.569, 20.198], [5.378, 5.6, 22.483], [4.011, 7.418, 20.681], [6.91, 4.099, 20.214], [4.001, 3.828, 20.715], [6.4, 4.2, 17.427], [6.012, 0.098, 16.708], [0.129, 9.099, 22.484], [9.064, 9.044, 18.52], [0.126, 5.602, 22.489], [0.077, 7.484, 18.47], [1.55, 7.176, 19.986], [1.601, 2.102, 23.868], [4.952, 0.38, 18.553], [8.143, 3.85, 24.244], [8.103, 2.106, 22.28], [6.228, 7.394, 17.143], [8.931, 0.312, 20.516], [2.856, 2.108, 22.284], [4.364, 9.005, 15.401], [9.514, 3.851, 22.773], [2.519, 2.098, 20.165], [9.763, 3.505, 16.33], [0.064, 3.643, 18.431], [7.972, 2.247, 20.205], [5.379, 9.1, 22.481], [1.458, 4.278, 17.09], [9.37, 3.799, 20.672], [2.855, 9.099, 22.287], [2.892, 3.85, 24.242], [8.101, 5.6, 22.288], [1.6, 5.6, 23.873], [2.519, 9.102, 20.087], [1.269, 1.905, 18.406], [7.959, 8.921, 20.188], [1.6, 9.099, 23.871], [-0.145, 0.35, 18.635], [8.143, 0.353, 24.234], [8.141, 7.351, 24.246], [6.849, 9.099, 23.869], [9.361, 7.38, 20.621], [9.517, 0.351, 22.767], [5.701, 3.849, 24.294], [2.851, 5.6, 22.286], [6.851, 2.102, 23.864], [2.891, 7.35, 24.241], [4.267, 0.351, 22.77], [5.704, 0.353, 24.294], [0.451, 3.849, 24.3], [2.845, 5.612, 20.196], [6.849, 5.599, 23.871], [4.319, 5.628, 18.79], [5.38, 3.768, 18.938], [0.454, 0.352, 24.294], [0.451, 7.353, 24.304], [5.701, 7.351, 24.296], [0.561, 3.246, 13.42], [3.933, 0.374, 20.449], [1.368, 0.389, 20.401], [4.263, 3.85, 22.769], [8.103, 9.097, 22.286], [9.71, 5.502, 18.691], [6.261, 9.454, 19.329], [0.129, 2.102, 22.481], [4.264, 7.348, 22.77], [3.852, 2.367, 18.581], [5.306, 7.51, 18.805], [3.786, 6.335, 15.458], [9.189, 2.145, 18.682], [3.484, 2.744, 13.285], [3.614, 0.62, 16.859], [7.93, 8.923, 16.13], [8.579, 2.997, 13.497], [2.667, 2.602, 16.716], [10.116, 1.865, 15.106], [3.84, 8.967, 18.507], [1.131, 9.252, 18.526], [9.615, 5.31, 14.134], [5.907, 5.266, 15.375], [4.269, 9.236, 12.846], [9.553, 7.102, 16.67], [3.937, 3.47, 15.603], [1.575, 1.77, 15.285], [1.565, 3.996, 19.903], [0.035, 5.536, 15.892], [6.273, 1.774, 19.278], [1.514, 6.885, 17.242], [1.209, 6.674, 14.631], [6.939, 7.044, 19.943], [2.727, 7.751, 15.86], [9.913, 0.507, 16.685]]}, "run_times": ["melt and quench of 2 cells with the learned potential PET-MAD, 64 runs (166 atoms): 3,029 to 5,940 s each on 4 vCPUs (AMD EPYC, Intel Xeon).", "r²SCAN relaxation, 128 runs (166 atoms): 300 to 3,095 s each on 16 vCPUs (AMD EPYC, Intel Xeon).", "HSE06 single point, 4 runs (166 atoms): 790 to 1,558 s each on 16 vCPUs (AMD EPYC, Intel Xeon)."]}